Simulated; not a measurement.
{"formula": "CaFeIrSi2", "space_group": "I-4m2", "property": "magnetic ground state among collinear orders", "method": {"name": "r²SCAN", "program": "dft", "known_error": "On metals of V to Ni other than oxides and halides in our tests, it told rightly whether a magnet has a net moment or is an antiferromagnet in 82 of 96, made strong magnets' net moments 14% too large on average, and gave moments to 13 of 22 that have no magnetic order. Its competing phases and elements may have used any of our builds. Put on one zero, their energies agreed within 0.13 meV per atom in nine of ten, but about one magnetic run in fifty ended in another state."}, "notes": ["The moments are spins alone, and a site's is that within a sphere whose radius is about 0.4 of its atom's shortest bond.", "The values with spin–orbit coupling rest on a further run, with no atom moved and the spins started along c. All the others leave it out.", "r²SCAN puts the magnetic metals Cr, Fe and Co too low in energy beside many of their compounds, so one that has been made can seem unstable, most of all where that element is among its competing phases.", "Plain r²SCAN's moments in the antiferromagnetic metals that we tested were about right where the measured ones are large, but 1 to 2 μB too high where those are about 2 μB or less. Plain r²SCAN also gives moments, small or large, to many metals that have no magnetic order."], "caution": "Some of these results are doubtful; see the notes after them.", "values": {"magnetic_order": "antiferromagnetic", "kind_of_order_is_decided_in_this_method": true, "net_moment_μB_per_formula_unit": 0.0, "site_moments_μB": {"Fe": [2.15, -2.15], "Si": [0.05, -0.05, 0.0]}, "with_spin_orbit": {"sizes_of_spin_moments_μB": {"Fe": 2.13}}, "without_it_on_the_same_k_points": {"sizes_of_spin_moments_μB": {"Fe": 2.14}}, "list_of_orders": [{"order": "the ground state's order (spins opposed in half of the Fe–Fe pairs at 4.00 Å and half at 5.78 Å)", "energy_meV_per_magnetic_atom": -64}, {"order": "parallel spins (1.6 μB on Fe)", "energy_meV_per_magnetic_atom": 0}, {"order": "spins opposed in all of the Fe–Fe pairs at 4.00 Å and half at 5.78 Å", "energy_meV_per_magnetic_atom": 18.6}, {"order": "spins opposed in none of the Fe–Fe pairs at 4.00 Å and all at 5.78 Å (1.5 μB on Fe)", "energy_meV_per_magnetic_atom": 30}]}, "structure": {"cell": {"a": 4.008, "c": 10.112}, "sites": [["Ca", "2a", 0, 0, 0], ["Fe", "2c", 0, 0.5, 0.25], ["Ir", "2d", 0, 0.5, 0.75], ["Si", "4e", 0, 0, 0.375]], "relaxed_in": "r²SCAN", "starting_structure": "a calculated one, made by putting other elements into a structure from the Materials Project or the Crystallography Open Database and relaxing it with the learned potential PET-OMat"}, "ground_state": {"method": "r²SCAN", "program": "dft", "energy_above_hull_meV_per_atom": 23}, "notes_on_the_results": {"notes": ["By their coarse meshes of k-points, the list's energies can be several meV off.", "Spins are opposed in half of the Fe–Fe pairs at 4.01 Å and in all at 5.67 Å. The spins form alternating (101) layers, 3.7 Å apart.", "This is the lowest state found from ten collinear starts. The list's distances and energies, per Fe, are from rougher runs with fewer k-points, on the structure relaxed from parallel spins. With the two compared states relaxed and with the full k-points, this state lies 74 meV per Fe below parallel spins. The list leaves out the state without moments, which lies at +162.", "In its magnetic order, a distortion strains the crystal by up to 0.6% and shifts atoms by up to 0.02 Å, which is averaged out in the structure that is given."]}}